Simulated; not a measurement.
{"material": "WSiGeN₄ (N–Ge–N–W–N–Si–N from the bottom) on WSiGeN₄ (N–Si–N–W–N–Ge–N from the bottom), parallel", "series": ["One layer on WSiGeN₄ (N–Si–N–W–N–Ge–N from the bottom), parallel, on a common lattice: the upper layer changes", "WSiGeN₄ (N–Ge–N–W–N–Si–N from the bottom) on one layer, parallel, on a common lattice: the lower layer changes", "Bilayers of one compound, of MoSi₂N₄'s type, in which one layer is the mirror image of the other: the compound changes"], "method": "Plane-wave PAW DFT in VASP, with static nuclei and a dipole correction, for a free-standing stack. It's relaxed in r²SCAN+rVV10 at 550 eV and 15×15 k-points, and again in each of rev-vdW-DF2, optB86b-vdW and LDA, on that method's own lattice. The lattice is the lone layer's. HSE06-D3(BJ) gives single points on the r²SCAN+rVV10 structures, at 450 eV and 6×6 k-points. Levels are generalised Kohn–Sham ones, on the mesh and the lines of symmetry, or for HSE06 on its mesh and at the main method's edges and valleys. Spin–orbit coupling is left out unless it's named, and starts with spin were tried in r²SCAN+rVV10. Each layer's type of structure is assumed, and it may never have been made in that form. The whole upper layer is shifted along the cell's long diagonal, and at each shift only its mean place in the plane is held. Each stacking keeps its symmetry, which in the hollows is threefold. Barriers and stresses are read from a Fourier series through those energies and slopes. Real bilayers switch by moving their walls, so the barrier gives no coercive field. The FFT grids are set by hand, so that compared runs share them, and VASP warns wherever one is under its accurate size.", "definitions": "In the eclipsed stacking the facing anions lie over each other, and the hollow ones are a third and two thirds of the cell's long diagonal from it. A stacking's letters are its planes' sites from the bottom, with capitals for the anions and a space between layers. Two layers are parallel if the sites run the same way from the first plane of each to its second. The binding energy is against the layers alone on the same lattice, per area of one interface, and a spacing is between the facing planes of atoms. The potential's step is the electrostatic potential in the vacuum above less that below, and so is positive where the dipole points up. An electron's vacuum level is that much higher below than above. The polarisation is the dipole per area, which is ε₀ times the step. The moved electrons are those that cross the middle of a gap as the layers are put together.", "known_errors": ["Against measurements, r²SCAN+rVV10's mean absolute error, as a share of their mean, is 16% for the steps of BN's and four dichalcogenides' parallel stacks of 2 to 6 layers (chiefly Wang et al., arXiv:2108.07659, and Cao et al., arXiv:2407.20303; 14 values, mostly too low; 18% in changes between like cases, with 13 of 16 the right way; mark met); 2.8% for a BN bilayer's steps up to 1.7 GPa (arXiv:2609.30491; 5 values, mostly too high; 13% in changes between like cases, with 10 of 10 the right way; mark met); 6% for the splittings at K between the layers of WSe₂ (2 values; 36% in changes between like cases, with 1 of 1 the right way; mark met); 7% for bilayers' shear modes (10 values, mostly too low; 29% in changes between like cases, with 4 of 4 the right way; mark met); 6% for their breathing modes (7 values, mostly too low; 48% in changes between like cases, with 5 of 5 the right way; mark met); 51% for a shear wall's width in WS₂ (Weston et al., arXiv:1911.12664, who don't define it; 1 value, too high; mark missed); 0.3% for hexagonal layers' lattice constants, against their bulk crystals' (11 values, mostly too high; 2.2% in changes between like cases, with 53 of 53 the right way; mark met); 1.6% for the distances between layers' middles, against their bulk crystals' (13 values, mostly too high; 3.4% in changes between like cases, with 67 of 67 the right way; mark met). The marks are our own, and were set beforehand.", "Barriers and binding energies weren't checked against measurements. In an early sample of these bilayers, the bridge's energy differs from the RPA's by 6% (40 cases, and 30% at worst) in r²SCAN+rVV10, and by 77% (40 cases, mostly above, and 124% at worst) in HSE06-D3(BJ). Neither the RPA nor HSE06-D3(BJ) has its own spacings, on which that energy depends steeply.", "The LDA has no long-range dispersion. Its binding energies in an early sample of bilayers differ from r²SCAN+rVV10's by 34% (144 cases, mostly below, and 50% at worst).", "In an early sample, Quantum ESPRESSO differs from VASP by 7% (47 cases, mostly below, and at worst −9.9 against +1.9 mV) in the step, and 11% (56 cases, mostly below, and 18% at worst) in the bridge's energy. Each such percentage is the sum of the differences' sizes over the sum of the values'. A later case can differ by more than the sample's worst.", "A Janus layer's own step differs between the codes through Quantum ESPRESSO's potentials, which were made for PBE. In one MoSSe layer its step is 11% under VASP's with PseudoDojo's and 5% over with SG15's, while harder potentials move VASP's by under 2%.", "Band edges and gaps weren't checked against measurements. These methods' gaps, HSE06's included, are usually under a free layer's quasiparticle gap."], "layers_from_the_bottom": [{"layer": "WSiGeN₄ (N–Si–N–W–N–Ge–N from the bottom)", "structure": "of MoSi₂N₄'s type", "r²SCAN+rVV10": {"own_lattice_constant_A": 2.945, "strain_percent": 0.0, "size_of_its_own_step_V": 0.501}}, {"layer": "WSiGeN₄ (N–Ge–N–W–N–Si–N from the bottom)", "structure": "of MoSi₂N₄'s type", "r²SCAN+rVV10": {"own_lattice_constant_A": 2.945, "strain_percent": 0.0, "size_of_its_own_step_V": 0.501}}], "symmetry": "The two hollow stackings are each other's mirror images, with the same energy and opposite dipoles. So only the first is listed, and the bridge and the eclipsed stacking have no vertical dipole.", "lattice_constant_A": {"r²SCAN+rVV10": 2.945, "rev-vdW-DF2": 2.959, "optB86b-vdW": 2.957, "LDA": 2.932}, "binding_energy_in_the_lower_hollow_meV_per_A2": {"r²SCAN+rVV10": 27.77, "LDA": 10.08}, "stackings": {"first hollow": {"sites": "AbBcBbA BcCaCcB", "spacing_A": {"r²SCAN+rVV10": 2.853, "rev-vdW-DF2": 2.901, "optB86b-vdW": 2.877, "LDA": 2.861}, "potential's_step_mV": {"r²SCAN+rVV10": 91.9, "rev-vdW-DF2": 81.2, "optB86b-vdW": 85.2, "LDA": 92.6, "HSE06-D3(BJ)": 92.1}, "upward_force_left_on_the_upper_layer_eV_per_A_per_cell": {"HSE06-D3(BJ)": -0.053}, "electrons_moved_up_1e12_per_cm2": {"r²SCAN+rVV10": [-1.62]}, "rise_of_the_mean_potential_at_the_atoms_between_the_layers_mV": {"r²SCAN+rVV10": 90.2, "rev-vdW-DF2": 80.3, "rev-vdW-DF2 with spin–orbit coupling": 80.3, "optB86b-vdW": 84.3, "LDA": 91.1, "HSE06": 90.5}, "shear_mode_of_rigid_layers_per_cm": {"r²SCAN+rVV10": 15.9, "rev-vdW-DF2": 14.0, "optB86b-vdW": 14.5, "LDA": 14.3}, "breathing_mode_of_rigid_layers_per_cm": {"r²SCAN+rVV10": 27.6, "rev-vdW-DF2": 24.7, "optB86b-vdW": 25.6, "LDA": 22.9}, "gap_eV": {"r²SCAN+rVV10": 1.635, "rev-vdW-DF2": 1.503, "rev-vdW-DF2 with spin–orbit coupling": 1.476, "optB86b-vdW": 1.506, "LDA": 1.47, "HSE06": 2.055}, "valence_and_conduction_edges_against_the_vacuum_above_eV": {"r²SCAN+rVV10": [-4.88, -3.245], "rev-vdW-DF2": [-5.047, -3.544], "rev-vdW-DF2 with spin–orbit coupling": [-5.063, -3.587], "optB86b-vdW": [-5.002, -3.496], "LDA": [-5.011, -3.541], "HSE06": [-5.182, -3.128]}, "their_places": {"r²SCAN+rVV10": ["Γ, with 69% and 31% on the layers from the bottom", "K, with 0% and 100% on the layers from the bottom"], "rev-vdW-DF2 with spin–orbit coupling": ["Γ, with 66% and 34% on the layers from the bottom", "K, with 0% and 100% on the layers from the bottom"], "HSE06": ["Γ, with 72% and 28% on the layers from the bottom", "K, with 0% and 100% on the layers from the bottom"]}}, "bridge": {"sites": "midway between the hollows", "energy_over_the_first_hollow_meV_per_cell": {"r²SCAN+rVV10": 15.49, "LDA": 11.82, "HSE06-D3(BJ)": 19.49}, "spacing_A": {"r²SCAN+rVV10": 2.943, "LDA": 2.982}, "upward_force_left_on_the_upper_layer_eV_per_A_per_cell": {"HSE06-D3(BJ)": -0.057}}, "eclipsed": {"sites": "AbBcBbA AbBcBbA", "energy_over_the_first_hollow_meV_per_cell": {"r²SCAN+rVV10": 74.67, "rev-vdW-DF2": 58.1, "optB86b-vdW": 62.19, "LDA": 47.03, "HSE06-D3(BJ)": 97.95}, "spacing_A": {"r²SCAN+rVV10": 3.391, "rev-vdW-DF2": 3.429, "optB86b-vdW": 3.387, "LDA": 3.541}, "upward_force_left_on_the_upper_layer_eV_per_A_per_cell": {"HSE06-D3(BJ)": -0.061}}}, "sliding_between_the_hollows": {"change_in_the_step_from_the_first_to_the_second_mV": {"r²SCAN+rVV10": -183.8, "rev-vdW-DF2": -162.3, "optB86b-vdW": -170.4, "LDA": -185.1, "HSE06-D3(BJ)": -184.1}, "half_the_change_in_polarisation_pC_per_m": {"r²SCAN+rVV10": 0.814, "rev-vdW-DF2": 0.719, "optB86b-vdW": 0.754, "LDA": 0.82, "HSE06-D3(BJ)": 0.815}, "methods_agree_on_that_change's_sign": "yes", "barrier_from_the_lower_hollow_meV_per_cell": {"r²SCAN+rVV10": 15.49, "LDA": 11.82}, "barrier_from_the_lower_hollow_meV_per_A2": {"r²SCAN+rVV10": 2.063, "LDA": 1.587}, "largest_shear_stress_out_of_the_lower_hollow_MPa": {"r²SCAN+rVV10": 617.0, "rev-vdW-DF2": 476.0, "optB86b-vdW": 503.0, "LDA": 476.0}}, "lone_wall_between_opposite_domains": {"model": "These are worked out from each method's sliding curve and the layer's stiffness, by the continuum Frenkel–Kontorova model of two flat sheets that share the strain, and not from a cell with a wall in it. A shear wall runs along the slip, and a tensile one across it. The width is the slip over its steepest gradient.", "layer's_C11_and_C12_N_per_m": {"r²SCAN+rVV10": [547.1, 160.5], "rev-vdW-DF2": [506.7, 146.4], "optB86b-vdW": [508.2, 147.5], "LDA": [531.0, 160.5]}, "shear_wall's_energy_eV_per_nm": {"r²SCAN+rVV10": 1.777, "rev-vdW-DF2": 1.519, "optB86b-vdW": 1.559, "LDA": 1.524}, "shear_wall's_width_nm": {"r²SCAN+rVV10": 6.5, "rev-vdW-DF2": 7.13, "optB86b-vdW": 6.92, "LDA": 7.22}, "tensile_wall's_energy_eV_per_nm": {"r²SCAN+rVV10": 2.989, "rev-vdW-DF2": 2.548, "optB86b-vdW": 2.617, "LDA": 2.58}, "tensile_wall's_width_nm": {"r²SCAN+rVV10": 10.94, "rev-vdW-DF2": 11.96, "optB86b-vdW": 11.62, "LDA": 12.23}}, "r²SCAN+rVV10_along_the_long_diagonal": {"shift_from_the_eclipsed_stacking_A": [0.0, 0.85, 1.7, 2.125, 2.55], "energy_meV_per_cell": [74.67, 45.15, 0.0, 8.64, 15.49], "spacing_A": [3.391, 3.129, 2.853, 2.903, 2.943], "potential's_step_mV": [0.0, 18.1, 91.9, 60.3, 0.0]}, "r²SCAN+rVV10_structure_in_the_first_hollow": {"cell_A": [[2.5501, -1.4723, 0.0], [2.5501, 1.4723, 0.0], [0.0, 0.0, 32.0]], "fractional_positions": {"N": "0.0000 0.0000 0.2317; 0.3333 0.3333 0.3008; 0.3333 0.3333 0.3782; 0.0000 0.0000 0.4554; 0.3333 0.3333 0.5446; 0.6667 0.6667 0.6218; 0.6667 0.6667 0.6992; 0.3333 0.3333 0.7683", "Si": "0.3333 0.3333 0.2465; 0.6667 0.6667 0.7535", "W": "0.6667 0.6667 0.3396; 0.0000 0.0000 0.6605", "Ge": "0.3333 0.3333 0.4360; 0.6667 0.6667 0.5640"}}, "run_times": ["r²SCAN+rVV10 relaxation in VASP, 7 runs (7 to 14 atoms): 170 to 1,282 s each on 16 vCPUs (AMD EPYC).", "r²SCAN+rVV10 relaxation in VASP, 4 runs (14 atoms): 780 to 1,609 s each on 32 vCPUs (AMD EPYC, Intel Xeon).", "r²SCAN+rVV10 single point and bands in VASP (14 atoms): 316 s on 32 vCPUs (AMD EPYC).", "r²SCAN+rVV10 single points in VASP (14 atoms): 1,421 s on 16 vCPUs (AMD EPYC).", "rev-vdW-DF2 relaxation in VASP, 2 runs (7 atoms): 233 to 334 s each on 8 vCPUs (AMD EPYC).", "rev-vdW-DF2 relaxation in VASP, 7 runs (7 to 14 atoms): 231 to 1,893 s each on 16 vCPUs (AMD EPYC, Intel Xeon).", "rev-vdW-DF2 single point and bands in VASP (14 atoms): 174 s on 32 vCPUs (AMD EPYC).", "rev-vdW-DF2 single point and bands with spin–orbit coupling in VASP (14 atoms): 1,034 s on 32 vCPUs (AMD EPYC).", "rev-vdW-DF2 single points in VASP (14 atoms): 1,018 s on 16 vCPUs (AMD EPYC).", "optB86b-vdW relaxation in VASP, 2 runs (7 atoms): 151 to 427 s each on 8 vCPUs (AMD EPYC, Intel Xeon).", "optB86b-vdW relaxation in VASP, 7 runs (7 to 14 atoms): 243 to 1,557 s each on 16 vCPUs (AMD EPYC, Intel Xeon).", "optB86b-vdW single point and bands in VASP (14 atoms): 204 s on 32 vCPUs (AMD EPYC).", "optB86b-vdW single points in VASP (14 atoms): 766 s on 16 vCPUs (AMD EPYC).", "LDA relaxation in VASP, 2 runs (7 atoms): 128 to 341 s each on 8 vCPUs (AMD EPYC).", "LDA relaxation in VASP, 7 runs (7 to 14 atoms): 372 to 1,725 s each on 16 vCPUs (AMD EPYC, Intel Xeon).", "LDA single point and bands in VASP (14 atoms): 155 s on 32 vCPUs (AMD EPYC).", "LDA single points in VASP (14 atoms): 1,067 s on 16 vCPUs (AMD EPYC).", "HSE06-D3(BJ) single point in VASP, 3 runs (14 atoms): 924 to 1,554 s each on 32 vCPUs (AMD EPYC, Intel Xeon).", "r²SCAN+rVV10 single points with spin in VASP (14 atoms): 1,015 s on 16 vCPUs (AMD EPYC).", "r²SCAN+rVV10 single points of the layers, together and alone, in VASP (14 atoms): 438 s on 16 vCPUs (AMD EPYC)."]}